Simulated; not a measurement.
{"formula": "La3AuTe2", "space_group": "C2/m", "property": "orbital make-up of the electronic states", "method": {"name": "r²SCAN+rVV10, with Löwdin's projections of the states", "program": "our DFT code", "known_error": "In our tests on 61 crystals, our DFT code and VASP agreed within 0.05 eV on a centre and 1 point on a share nine times in ten, but another choice of orbitals often changes a share by 10 to 60% of itself, and typically moves a centre by 0.1 eV, or by 0.3 for an early metal's d and 0.7 for a metal's p."}, "notes": ["Our DFT code projects the states on free atoms' orbitals, made orthogonal by Löwdin's method, and our own script averages over energy, so counts and shares are approximate.", "A shell's centre is the mean energy of the middle 80% of its filled states, over all its element's atoms, and its marks are the means around their 10% and 90% points. Its count includes its share of the bonds, so a formally empty shell has one too.", "Energies are from the Fermi level, and states are counted down to −12 eV, or −17 for La 5d, Te 5s and Te 5p. A shell may have gaps between its marks, so its centre is a mean and needn't be a level. Weight in a distant band can pull a mark far out, and the centre too.", "Densities of states are of both spins, and are converged to about 5%, except beside narrow peaks and in dips. Those at the Fermi level are averaged over about 0.1 eV, so beside a steep edge they take in its tail.", "The rest of the states lies in shells that aren't named, such as most elements' outer s, or in no orbital, as between the atoms. Most metals' empty p shells aren't projected on, so their neighbours' counts and shares take in part of that weight.", "The d shell of La is wide enough to take in part of the neighbours' states, so its weight in the filled states and at the Fermi level can be too high.", "The f shell of La is empty in the free atom, so its count is mixed in from other states, and its weight in the filled states and at the Fermi level depends much on the projection.", "These states are calculated without spin–orbit coupling, which would split Au 5d and Te 5p."], "values": {"filled_shells": {"La 5d": {"electrons_per_atom": 2.2, "centre_eV": -2.45, "lower_mark_eV": null, "upper_mark_eV": -0.2}, "La 4f": {"electrons_per_atom": 0.2, "centre_eV": -2.42, "lower_mark_eV": -5.0, "upper_mark_eV": -0.1}, "Au 5d": {"electrons_per_atom": 9.5, "centre_eV": -5.1, "lower_mark_eV": -5.2, "upper_mark_eV": -4.8}, "Te 5s": {"electrons_per_atom": 1.6, "centre_eV": -11.89, "lower_mark_eV": -12.1, "upper_mark_eV": -11.7}, "Te 5p": {"electrons_per_atom": 4.4, "centre_eV": -3.59, "lower_mark_eV": -4.5, "upper_mark_eV": -2.9}}, "states_at_the_fermi_level_per_eV_per_atom": 0.89, "mean_states_per_eV_per_atom_in_ranges_from_the_fermi_level": {"−1.5 to 0 eV": 0.45, "−0.3 to 0 eV": 0.69, "0 to 0.3 eV": 1.01, "0 to 1.5 eV": 1.03}, "shares_at_the_fermi_level_percent": {"La 5d": 71, "La 4f": 8, "Te 5p": 4, "Au 5d": 1, "the rest": 16}, "states_at_the_fermi_level_per_eV_per_atom_of_its_element": {"La 5d": 1.27, "La 4f": 0.13, "Au 5d": 0.058, "Te 5s": 0.01, "Te 5p": 0.11}}, "structure": {"cell": {"a": 7.737, "b": 13.385, "c": 7.985, "beta": 108.92}, "sites": [["La", "4i", 0.2686, 0, 0.7672], ["La", "8j", 0.2467, 0.3274, 0.7619], ["Au", "4g", 0, 0.3312, 0], ["Te", "2a", 0, 0, 0], ["Te", "2d", 0, 0.5, 0.5], ["Te", "4h", 0, 0.1589, 0.5]], "relaxed_in": "r²SCAN+rVV10", "starting_structure": "a calculated one from the Alexandria database"}, "ground_state": {"method": "r²SCAN+rVV10", "program": "our DFT code", "energy_above_hull_meV_per_atom": 43, "magnetic_order": "none"}, "notes_on_the_results": {"notes": ["Part of La 5d lies far down, among the s bands, which pull its lower mark down to −6.7 eV, so that isn't given as a value.", "Within 1.5 eV of the Fermi level the density of states, per eV and atom and averaged over about 0.1 eV, is highest (3.14) at the upper end of that range. Unaveraged, it is under 0.002, as in a gap or a very light band, from about −2.68 to −0.88 eV."]}, "run_times": {"this_property": ["Our DFT code, r²SCAN+rVV10 single point with density of states (12 atoms, 180 k-points, 900-point k-mesh for the density of states): 84 s on 16 vCPUs (AMD EPYC)."]}}